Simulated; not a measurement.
{"formula": "Mg8RuCu2", "space_group": "Immm", "property": "orbital make-up of the electronic states", "method": {"name": "r²SCAN, with Löwdin's projections of the states", "program": "our DFT code", "known_error": "In our tests on 61 crystals, our DFT code and VASP agreed within 0.05 eV on a centre and 1 point on a share nine times in ten, but another choice of orbitals often changes a share by 10 to 60% of itself, and typically moves a centre by 0.1 eV, or by 0.3 for an early metal's d and 0.7 for a metal's p."}, "notes": ["Our DFT code projects the states on free atoms' orbitals, made orthogonal by Löwdin's method, and our own script averages over energy, so counts and shares are approximate.", "A shell's centre is the mean energy of the middle 80% of its filled states, over all its element's atoms, and its marks are the means around their 10% and 90% points. Its count includes its share of the bonds, so a formally empty shell has one too.", "Energies are from the Fermi level, and states are counted down to −12 eV. A shell may have gaps between its marks, so its centre is a mean and needn't be a level. Weight in a distant band can pull a mark far out, and the centre too.", "Densities of states are of both spins, and are converged to about 5%, except beside narrow peaks and in dips. Those at the Fermi level are averaged over about 0.1 eV, so beside a steep edge they take in its tail."], "caution": "Some of these results are doubtful; see the notes after them.", "values": {"filled_shells": {"Ru 4d": {"electrons_per_atom": 8.2, "centre_eV": -1.48, "lower_mark_eV": -2.7, "upper_mark_eV": -0.5}, "Cu 3d": {"electrons_per_atom": 9.9, "centre_eV": -3.17, "lower_mark_eV": -3.5, "upper_mark_eV": -2.7}}, "states_at_the_fermi_level_per_eV_per_atom": 0.35, "mean_states_per_eV_per_atom_in_ranges_from_the_fermi_level": {"−1.5 to 0 eV": 0.59, "−0.3 to 0 eV": 0.42, "0 to 0.3 eV": 0.34, "0 to 1.5 eV": 0.31}, "shares_at_the_fermi_level_percent": {"Ru 4d": 23, "Cu 3d": 2, "the rest": 74}, "states_at_the_fermi_level_per_eV_per_atom_of_its_element": {"Ru 4d": 0.91, "Cu 3d": 0.044}}, "structure": {"cell": {"a": 4.408, "b": 7.427, "c": 12.12}, "sites": [["Mg", "4g", 0, 0.3065, 0], ["Mg", "4i", 0, 0, 0.1393], ["Mg", "8l", 0, 0.2196, 0.3463], ["Ru", "2b", 0, 0.5, 0.5], ["Cu", "4j", 0.5, 0, 0.2983]], "relaxed_in": "r²SCAN", "starting_structure": "a calculated one from the Alexandria database"}, "ground_state": {"method": "r²SCAN", "program": "our DFT code", "energy_above_hull_meV_per_atom": 71, "magnetic_order": "none"}, "notes_on_the_results": {"notes": ["Within 1.5 eV of the Fermi level the density of states, per eV and atom and averaged over about 0.1 eV, is highest (1.01) at −1.40 eV. It stays above half of that from −2.48 to −1.07 eV, which reaches beyond those 1.5 eV. Within 1.5 eV of the Fermi level it is lowest (0.21) at the upper end of that range.", "The rest of the states lies in shells that aren't named, such as most elements' outer s, or in no orbital, as between the atoms. At the Fermi level it is so large that the named shells are a poor description. Most metals' empty p shells aren't projected on, so their neighbours' counts and shares take in part of that weight.", "The remaining notes are on the crystal's structure and ground state.", "The crystal's relaxation moved far from the starting structure.", "The crystal's relaxation began in space group C2/m with 11 atoms in the primitive cell, and ended within 0.03 Å of the higher symmetry of space group Immm."]}, "run_times": {"this_property": ["Our DFT code, r²SCAN single point with density of states (11 atoms, 486 k-points, 2,816-point k-mesh for the density of states): 84 s on 16 vCPUs (Intel Xeon)."]}}